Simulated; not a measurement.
{"formula": "Nb3Te4", "space_group": "P6_3/m", "property": "Raman spectrum", "method": {"name": "harmonic modes at Γ, from force constants by displacements in r²SCAN+rVV10", "program": "The DFT code, with our own scripts for the modes and their symmetries", "known_error": "In our tests on 8 metals, half of 23 measured Raman lines were met within 2.1%, but three were 13 to 15% off."}, "notes": ["Only a few kinds of bond are examined in naming a mode's motion, so it may also stretch others.", "The lines' areas aren't calculated.", "The k-points can move a metal's low modes far: in our tests a denser mesh raised one by half in one metal, and made a large imaginary one real in another.", "The values leave out spin–orbit coupling."], "caution": "Some of these results are doubtful; see the notes after them.", "structure": {"cell": {"a": 10.734, "c": 3.649}, "sites": [["Nb", "6h", 0.4889, 0.1018, 0.25], ["Te", "2c", "1/3", "2/3", 0.25], ["Te", "6h", 0.337, 0.2723, 0.25]], "relaxed_in": "r²SCAN+rVV10", "starting_structure": "a measured one from the Crystallography Open Database"}, "values": {"lines_allowed_by_symmetry": 11, "strongest_line_cm-1": null, "strongest_line_percent_of_area": null, "strongest_line_efficiency_1e-9_per_cm_per_sr": null, "total_efficiency_1e-9_per_cm_per_sr": null, "lines": [{"frequency_cm-1": 80, "symmetry": "E2g", "kinetic_energy_and_motion": "Te 88%"}, {"frequency_cm-1": 85, "symmetry": "E1g", "kinetic_energy_and_motion": "Te 83%, Nb 17%"}, {"frequency_cm-1": 92, "symmetry": "Ag", "kinetic_energy_and_motion": "Te 90%"}, {"frequency_cm-1": 108, "symmetry": "E2g", "kinetic_energy_and_motion": "Te 70%, Nb 30%"}, {"frequency_cm-1": 130, "symmetry": "Ag", "kinetic_energy_and_motion": "Te 82%, Nb 18%"}, {"frequency_cm-1": 153, "symmetry": "E2g", "kinetic_energy_and_motion": "Te 96%"}, {"frequency_cm-1": 192, "symmetry": "E1g", "kinetic_energy_and_motion": "Nb 83%, Te 17%; stretches Nb–Te"}, {"frequency_cm-1": 211, "symmetry": "E2g", "kinetic_energy_and_motion": "Nb 69%, Te 31%; stretches Nb–Te"}, {"frequency_cm-1": 228, "symmetry": "Ag", "kinetic_energy_and_motion": "Nb 92%; stretches Nb–Te"}, {"frequency_cm-1": 234, "symmetry": "Ag", "kinetic_energy_and_motion": "Nb 80%, Te 20%; stretches Nb–Te"}, {"frequency_cm-1": 238, "symmetry": "E2g", "kinetic_energy_and_motion": "Nb 85%; stretches Nb–Te"}], "optical_modes_by_where_symmetry_allows_them": {"Raman": "4Ag + 2E1g + 5E2g", "infrared": "2Au + 4E1u", "neither Raman nor infrared": "3Bg + 4Bu + 2E2u"}}, "ground_state": {"method": "r²SCAN+rVV10", "program": "dft", "energy_above_hull_meV_per_atom": 0, "magnetic_order": "none"}, "notes_on_the_results": {"notes": ["In r²SCAN+rVV10 the crystal has no gap, so any laser would be in resonance.", "A separate calculation of its harmonic spectrum, by frozen waves, found no imaginary mode at its own wavevectors.", "The remaining notes are on the crystal's structure and ground state.", "Learned potentials relaxed some other structures of this formula and put them higher, and DFT didn't calculate them, so one may still be lower."]}, "run_times": {"this_property": ["r²SCAN+rVV10 finite-difference Γ-point phonons with their ground state (14 atoms, 350 k-points): 11 min on 16 vCPUs (AMD EPYC)."]}}